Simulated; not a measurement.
{"formula": "BaCa2PtO5", "space_group": "Immm", "property": "phonon spectrum", "method": {"name": "harmonic phonons by finite displacements in r²SCAN", "program": "Our DFT code for the forces and phonopy 4.13 for the interpolation, with our own scripts for the force constants and sums", "known_error": "In our tests of r²SCAN, 11 of 136 crystals with a measured structure had an imaginary mode, and in 7 crystals whose lowest mode was at 20i to 73i cm⁻¹, VASP's lay within 9 cm⁻¹ of it."}, "notes": ["The force constants are from frozen waves at 5 distinct wavevectors, on a superlattice that is at least 7 Å across.", "The LO–TO splitting is from Born charges and ε∞ found by perturbation theory in our DFT code with r²SCAN.", "The optical frequencies at Γ are without the shift of the longitudinal modes.", "The zone's boundary is listed only where a wave doubles the cell.", "The dispersion's lines are in the reciprocal axes of the conventional cell, and run from Γ up to the wave that doubles the primitive cell. A point with * is interpolated, which is least sure for the lowest branches, and can make a real mode imaginary. At ζ = 0 the longitudinal modes have their shift for that direction. On a superlattice under 10 Å across, a low mode with * can be off by half or more, as one was in our test of HfVGe.", "A negative frequency is an imaginary one.", "Wavevectors q are in the reciprocal axes of the conventional cell.", "The values leave out spin–orbit coupling."], "caution": "Some of these results are doubtful; see the notes after them.", "values": {"has_imaginary_modes": true, "most_imaginary_frequency_cm-1": -332, "most_imaginary_at": "q = (1/2, 0, 1/2)", "highest_frequency_cm-1": 926, "optical_frequencies_at_gamma_cm-1": [-272, -38, 67, 127, 133, 148, 160, 177, 179, 247, 250, 257, 268, 277, 282, 310, 315, 366, 376, 510, 555, 601, 632, 691], "highest_longitudinal_frequency_at_gamma_cm-1": 818, "frequencies_at_zone_boundary_cm-1": {"q = (1/2, 0, 1/2)": [-332, -180, 84, 95, 113, 121, 128, 146, 194, 198, 216, 217, 235, 258, 262, 274, 284, 317, 318, 344, 367, 405, 528, 585, 593, 628, 925], "q = (1/2, 1/2, 0)": [-309, -178, 79, 99, 108, 151, 155, 162, 170, 204, 211, 234, 241, 270, 274, 288, 292, 303, 315, 341, 359, 377, 530, 580, 613, 615, 925], "q = (0, 0, 1)": [-273, -79, 53, 66, 96, 96, 114, 119, 130, 162, 180, 181, 216, 241, 267, 274, 283, 290, 298, 328, 388, 423, 548, 586, 629, 658, 691], "q = (0, 1/2, 1/2)": [-240, -39, 56, 76, 86, 100, 116, 149, 152, 168, 183, 220, 227, 236, 241, 284, 289, 300, 328, 339, 343, 369, 521, 610, 618, 637, 691]}, "dispersion_cm-1": {"(ζ, 0, 0)": {"ζ = 0": [-272, -38, 0, 0, 0, 82, 127, 133, 148, 177, 179, 197, 247, 250, 257, 268, 277, 282, 310, 366, 368, 376, 510, 555, 601, 632, 818], "ζ = 1/2*": [-332, -179, 82, 95, 112, 124, 127, 149, 199, 199, 206, 213, 225, 257, 275, 285, 292, 314, 315, 323, 375, 408, 528, 582, 593, 630, 925], "ζ = 1": [-273, -79, 53, 66, 96, 96, 114, 119, 130, 162, 180, 181, 216, 241, 267, 274, 283, 290, 298, 328, 388, 423, 548, 586, 629, 658, 691]}, "(0, ζ, 0)": {"ζ = 0": [-265, -38, 0, 0, 0, 67, 133, 145, 148, 160, 179, 205, 247, 257, 267, 268, 277, 282, 310, 315, 366, 376, 555, 601, 632, 639, 691], "ζ = 1/2*": [-239, -48, 53, 74, 86, 114, 118, 135, 158, 163, 189, 222, 229, 230, 243, 273, 293, 303, 327, 333, 351, 369, 523, 607, 623, 633, 691], "ζ = 1": [-273, -79, 53, 66, 96, 96, 114, 119, 130, 162, 180, 181, 216, 241, 267, 274, 283, 290, 298, 328, 388, 423, 548, 586, 629, 658, 691]}, "(0, 0, ζ)": {"ζ = 0": [-272, -37, 0, 0, 0, 67, 127, 148, 150, 160, 177, 179, 247, 250, 257, 268, 277, 282, 315, 332, 376, 422, 510, 601, 632, 661, 691], "ζ = 1/2*": [-273, -58, 43, 45, 74, 81, 122, 134, 140, 147, 176, 181, 229, 249, 259, 276, 283, 290, 310, 322, 384, 422, 526, 596, 631, 660, 691], "ζ = 1": [-273, -79, 53, 66, 96, 96, 114, 119, 130, 162, 180, 181, 216, 241, 267, 274, 283, 290, 298, 328, 388, 423, 548, 586, 629, 658, 691]}}, "density_of_states": {"bin_width_cm-1": 50, "percent_of_modes": [0, 9, 12, 11, 10, 15, 10, 7, 1, 0, 4, 4, 7, 0, 1, 0, 1, 1, 1], "percent_imaginary": 7.4}, "mean_frequency_cm-1": null, "zero_point_energy_meV_per_atom": null, "vibrational_entropy_J_per_K_mol_atoms": null, "isochoric_heat_capacity_J_per_K_mol_atoms": null}, "structure": {"cell": {"a": 3.919, "b": 5.79, "c": 11.159}, "sites": [["Ba", "2a", 0, 0, 0], ["Ca", "4j", 0.5, 0, 0.2876], ["Pt", "2c", 0.5, 0.5, 0], ["O", "2d", 0.5, 0, 0.5], ["O", "8l", 0, 0.2346, 0.3639]], "relaxed_in": "r²SCAN", "starting_structure": "a calculated one from the Alexandria database"}, "ground_state": {"method": "r²SCAN", "program": "our DFT code", "energy_above_hull_meV_per_atom": 33, "magnetic_order": "none"}, "notes_on_the_results": {"notes": ["There are imaginary modes at 5 of the 5 wavevectors that were calculated. The lowest calculated mode is 332i cm⁻¹ at q = (1/2, 0, 1/2). It has 100% of its kinetic energy on O, and moves the atoms mostly along b. O moves furthest. So the crystal would distort at 0 K.", "The sums over the modes don't count as values, since they need every mode to be real. With every imaginary mode, which is 7.4% of all, taken as a real one of the same size, the sums over the zone give a mean frequency of 297 cm⁻¹, a zero-point energy of 55.2 meV per atom, and at 298 K an entropy of 23.5 and a heat capacity of 20.5 J/(K·mol of atoms). The lowest gap in the spectrum runs from 423 to 510 cm⁻¹.", "The remaining notes are on the crystal's structure and ground state.", "In r²SCAN, a gap as narrow as this crystal's is often half the real one, or less."]}, "run_times": {"this_property": ["Our DFT code, r²SCAN single point (9 atoms, 480 k-points): 21 s on 4 vCPUs (AMD EPYC).", "Our DFT code, r²SCAN single point, 45 runs: from 11 s (9 atoms, 480 k-points) to 33 s (18 atoms, 240 k-points) on 16 vCPUs (AMD EPYC), summing to 17 min.", "Our DFT code, r²SCAN DFPT permittivity and Born charges with their ground state (9 atoms, 192 k-points, 768-point k-mesh for the density and further k-points of its own for the field's response): 55 s on 16 vCPUs (AMD EPYC).", "phonopy, phonon spectrum and thermal properties from given force constants (9 atoms): 4 s on 4 vCPUs (AMD EPYC).", "phonopy, phonon density of states from given force constants (9 atoms): 2 s on 4 vCPUs (AMD EPYC).", "phonopy, phonon dispersion from given force constants (9 atoms): 2 s on 4 vCPUs (AMD EPYC).", "Together these used 4.9 vCPU-hours."]}}